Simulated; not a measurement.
{"material": "amorphous SiO₂/largely crystalline HfO₂ with an oxide layer of 75% Lu and 25% Gd", "family": "dipole layers between amorphous silica and largely crystalline hafnia", "design": {"dopant": "Lu", "codopant": "Gd", "share": 25}, "added_cations_1e14_per_cm2": {"Gd": 1.81, "Lu": 5.44}, "method": "Learned potentials made this structure. NEP89 quenched the two films, and PET-MAD relaxed them, and then, with every mass set to 25 u, melted the middle of the stack at 5000 K, held it at 3200 K for 4.5 ps, cooled it to 1400 K in 9 ps and then to 100 K, and relaxed it. r²SCAN in VASP at 420 eV (PAW, Γ point, dipole correction) then relaxed it for up to 12 steps, towards 0.12 eV/Å. Atoms tagged 0 stayed where the potentials put them, and those tagged 2 moved as one body. A threshold shift is the vacuum step of a blank, which is the same stack with a layer of HfO₂, less this stack's. The learned potential is poor for open 4f shells, so it melted Y in place of Gd, and only the DFT relaxation tells the two apart. There Gd is trivalent, with its 4f electrons held in the core, so their levels are left out of the gap. Our DFT code has no PAW file of Eu, Gd or Yb with 4f in the core, so VASP calculated these cells. The undoped ones are our DFT code's.", "check_against_measurements": "This method missed its check: for six elements, differences between mean shifts were 0.32 V off, where 0.25 was allowed and predicting no change gives 0.44. That supports a large change's direction, and not its size. The other quantities are unchecked. Measured with Gd alone, in other stacks: about −0.35 V from a cap of unknown dose, though +0.11 V without the gate's silicon overlayer (Caraveo-Frescas et al., Applied Physics Letters, 2012). No measured shift was compared for Lu.", "limits": "There is no silicon channel, gate metal or fixed charge, and the layer was put at the interface by hand. The potentials have no explicit long-range electrostatics. PET-MAD's energies favour large dipoles more than r²SCAN's do, so it probably exaggerates differences between layers. The slab's free faces can set its gap. The melt's height is fixed by an assumed volume for each oxide, which the added thickness mostly repeats.", "note": "This is one small glass. Its step scatters from glass to glass by 0.6 to 1.2 V, depending on the layer, so only the mean of many is a prediction. A state's shares are of its weight inside VASP's PAW spheres, and another division would give other shares.", "zero_of_the_shifts": "The blank only adds HfO₂ to HfO₂, which should shift nothing, yet its vacuum step lies 0.26 ± 0.05 V from that of the stack with no layer, for an unknown cause. So the zero of these shifts is unsure by about that much, and those from the blank were mostly more negative than the measured ones.", "threshold_shift_of_all_cells_V": {"mean": -0.373, "standard_error": 0.072, "cells": 128, "mean_from_the_stack_with_no_layer": -0.108}, "r2SCAN": {"vacuum_step_hafnia_less_silica_eV": -1.263, "slab_gap_eV": 4.282, "highest_filled_state_shares": {"Si": 0.01, "O": 0.93, "Hf": 0.01, "Lu": 0.06, "Gd": 0.0}, "lowest_empty_state_shares": {"Si": 0.0, "O": 0.16, "Hf": 0.83, "Lu": 0.01, "Gd": 0.0}, "threshold_shift_V": -0.004, "largest_force_left_eV_per_angstrom": 0.181, "dopants": {"Gd": {"effective_coordination_number": 6.26, "oxygen_bond_angstrom": 2.322, "share_of_its_oxygens_on_Si": 0.46, "share_of_its_oxygens_on_Hf": 0.69}, "Lu": {"effective_coordination_number": 5.1, "oxygen_bond_angstrom": 2.173, "share_of_its_oxygens_on_Si": 0.56, "share_of_its_oxygens_on_Hf": 0.44}}, "Si_O_Si_bridges": 39, "oxygens_on_one_Si": 18, "O_O_bonds": 0}, "structure_from_the_learned_potentials": {"cell_angstrom": [10.5, 10.5, 29.0], "elements": "Si O Si O O O O O O Si O O Si O O O Si O O O Si O O O Si O O O O O Si O Si Si Si Si Si Si O O O O O Si Si O O O Si O O Si O Si Si O O Si O Si O O O O Si O O O O O Si O O O O Hf O O O O Hf O O Hf O Hf Hf O O O O O Hf O Hf O Hf O Hf Hf Hf O Hf O Hf O Hf O Hf O O Hf O O Hf O Hf O O O O O O Hf Hf Hf Hf O O O O Hf O O O O O O O O O Hf O O Lu O O Gd O Lu O Lu O Gd O O O O O O Lu O Lu Lu", "tags": "11010110011110111000000011111010111100011100100100101001100110111001000112222112122212121111211211121212221122211211221112111221122222221111221211111111111111111111", "positions_angstrom": [[5.83, 0.219, 13.152], [7.375, 9.567, 15.92], [9.562, 9.841, 6.588], [8.888, 8.146, 13.152], [8.583, 8.67, 5.98], [5.113, 4.393, 12.862], [8.317, 3.608, 12.642], [3.155, 3.699, 8.143], [9.185, 4.072, 5.883], [2.45, 4.006, 10.915], [4.027, 0.624, 9.756], [9.936, 0.128, 11.278], [7.457, 7.505, 9.82], [2.905, 9.26, 7.875], [3.855, 8.568, 10.323], [5.514, 2.985, 9.972], [3.137, 9.744, 9.445], [1.441, 1.63, 7.578], [7.373, 2.01, 6.062], [2.531, 6.176, 7.593], [7.741, 3.559, 6.514], [5.068, 5.57, 7.872], [2.299, 7.861, 5.652], [6.284, 1.317, 8.334], [0.882, 0.944, 13.811], [1.364, 3.264, 9.906], [1.673, 0.044, 12.687], [3.379, 2.721, 11.324], [3.339, 8.811, 15.763], [8.574, 0.166, 7.605], [5.033, 8.344, 11.431], [7.752, 3.458, 8.169], [7.513, 5.675, 15.326], [6.921, 2.509, 9.188], [4.551, 1.82, 10.73], [6.385, 0.375, 16.034], [7.122, 0.737, 7.077], [2.515, 6.272, 5.975], [0.587, 4.054, 7.598], [0.234, 7.799, 15.574], [5.418, 1.364, 12.037], [3.262, 5.21, 10.064], [2.121, 0.061, 5.674], [1.067, 1.28, 6.01], [9.675, 7.559, 11.814], [4.037, 5.784, 5.498], [10.129, 0.573, 5.675], [1.684, 10.006, 10.063], [3.575, 5.255, 8.427], [0.416, 9.106, 7.099], [5.319, 0.494, 14.719], [7.108, 8.424, 6.679], [4.842, 6.94, 12.219], [5.492, 5.781, 6.312], [1.964, 9.177, 6.549], [6.414, 8.476, 10.639], [0.649, 8.31, 11.849], [1.657, 3.068, 8.315], [7.347, 8.009, 8.238], [5.05, 5.893, 13.442], [7.115, 5.978, 10.208], [6.373, 9.893, 6.519], [9.694, 4.373, 17.572], [1.873, 4.421, 12.362], [0.821, 9.894, 11.425], [0.985, 2.749, 5.3], [1.237, 5.369, 5.427], [7.836, 2.366, 10.461], [6.233, 7.219, 6.046], [6.572, 4.59, 5.986], [0.334, 4.105, 5.998], [3.785, 5.953, 14.458], [2.26, 1.704, 17.959], [2.341, 8.408, 21.879], [0.578, 3.475, 23.694], [4.09, 7.294, 22.166], [5.836, 5.888, 21.68], [7.634, 1.764, 20.078], [4.012, 7.054, 20.012], [7.594, 0.668, 23.631], [7.654, 3.119, 17.653], [4.086, 3.479, 23.692], [0.585, 0.666, 23.637], [4.084, 2.044, 22.168], [7.251, 1.697, 16.256], [0.59, 7.292, 22.172], [9.302, 5.626, 19.584], [7.582, 3.478, 23.69], [9.361, 1.921, 18.095], [7.529, 4.624, 19.198], [0.654, 7.061, 20.06], [9.55, 9.548, 17.892], [9.333, 4.627, 23.267], [7.361, 9.935, 19.252], [5.867, 5.93, 19.554], [2.329, 0.631, 21.682], [9.222, 0.435, 19.498], [9.88, 6.004, 11.974], [0.594, 3.046, 18.462], [2.332, 4.626, 23.267], [2.367, 0.391, 19.601], [5.834, 3.159, 21.872], [9.089, 8.947, 14.882], [4.083, 5.918, 23.634], [0.58, 2.041, 22.165], [4.097, 8.727, 23.694], [5.821, 0.732, 19.515], [8.212, 7.05, 15.944], [5.835, 4.628, 23.261], [7.59, 8.727, 23.692], [5.841, 8.411, 21.871], [0.634, 8.435, 18.473], [0.502, 4.508, 19.86], [9.333, 5.887, 21.686], [2.35, 5.733, 19.507], [2.178, 4.275, 18.003], [9.343, 9.88, 23.263], [9.344, 8.409, 21.879], [6.477, 6.163, 14.194], [2.175, 9.686, 17.904], [4.19, 9.883, 19.567], [0.595, 8.724, 23.7], [7.689, 7.053, 20.003], [3.885, 3.061, 18.114], [10.176, 5.89, 16.221], [7.586, 2.043, 22.161], [5.843, 9.876, 23.262], [5.788, 7.163, 17.99], [0.575, 9.797, 19.932], [5.838, 0.635, 21.68], [7.581, 5.92, 23.639], [7.59, 7.294, 22.167], [4.087, 0.668, 23.636], [2.331, 3.155, 21.882], [9.339, 0.634, 21.676], [2.327, 5.883, 21.684], [3.942, 1.888, 19.969], [5.857, 2.481, 18.347], [9.669, 6.902, 18.04], [0.031, 2.181, 13.224], [0.584, 5.916, 23.644], [2.342, 9.877, 23.268], [4.299, 4.69, 19.251], [9.332, 3.162, 21.874], [10.209, 4.383, 13.15], [0.622, 1.798, 20.035], [2.052, 1.576, 14.745], [7.723, 8.234, 17.931], [8.921, 7.916, 10.414], [3.972, 8.357, 18.016], [3.947, 2.818, 16.139], [2.245, 7.42, 14.783], [8.976, 5.065, 14.829], [3.016, 3.777, 14.382], [6.997, 4.623, 16.42], [2.179, 7.02, 17.933], [4.997, 9.427, 12.643], [1.207, 5.214, 15.086], [10.332, 10.446, 14.584], [7.419, 0.184, 13.26], [3.242, 0.466, 16.15], [5.278, 0.065, 17.244], [6.825, 4.312, 11.453], [8.703, 1.499, 12.195]]}, "structure_after_r2SCAN": {"cell_angstrom": [10.5, 10.5, 29.0], "elements": "Si O Si O O O O O O Si O O Si O O O Si O O O Si O O O Si O O O O O Si O Si Si Si Si Si Si O O O O O Si Si O O O Si O O Si O Si Si O O Si O Si O O O O Si O O O O O Si O O O O Hf O O O O Hf O O Hf O Hf Hf O O O O O Hf O Hf O Hf O Hf Hf Hf O Hf O Hf O Hf O Hf O O Hf O O Hf O Hf O O O O O O Hf Hf Hf Hf O O O O Hf O O O O O O O O O Hf O O Lu O O Gd O Lu O Lu O Gd O O O O O O Lu O Lu Lu", "tags": "11010110011110111000000011111010111100011100100100101001100110111001000112222112122212121111211211121212221122211211221112111221122222221111221211111111111111111111", "positions_angstrom": [[5.89, 0.457, 13.012], [7.45, 10.232, 15.682], [9.562, 9.841, 6.588], [8.922, 8.392, 12.978], [8.583, 8.67, 5.98], [5.006, 4.733, 12.903], [8.251, 3.934, 12.606], [3.155, 3.699, 8.143], [9.185, 4.072, 5.883], [2.403, 4.136, 10.883], [3.895, 0.887, 9.612], [9.857, 0.539, 11.071], [7.397, 7.654, 9.827], [2.905, 9.26, 7.875], [3.728, 8.929, 10.381], [5.424, 3.145, 9.828], [3.045, 9.974, 9.353], [1.441, 1.63, 7.578], [7.373, 2.01, 6.062], [2.531, 6.176, 7.593], [7.741, 3.559, 6.514], [5.068, 5.57, 7.872], [2.299, 7.861, 5.652], [6.284, 1.317, 8.334], [0.926, 1.41, 13.481], [1.372, 3.297, 9.904], [1.669, 0.502, 12.352], [3.4, 2.928, 11.382], [3.57, 9.482, 15.591], [8.574, 0.166, 7.605], [4.953, 8.603, 11.378], [7.752, 3.458, 8.169], [7.47, 6.273, 15.104], [6.851, 2.574, 9.171], [4.475, 2.011, 10.623], [6.473, 1.036, 15.805], [7.122, 0.737, 7.077], [2.515, 6.272, 5.975], [0.587, 4.054, 7.598], [0.272, 8.47, 15.379], [5.449, 1.491, 11.825], [3.253, 5.291, 10.035], [2.121, 0.061, 5.674], [1.067, 1.28, 6.01], [9.719, 7.852, 11.636], [4.037, 5.784, 5.498], [10.129, 0.573, 5.675], [1.553, 10.325, 9.791], [3.575, 5.255, 8.427], [0.416, 9.106, 7.099], [5.41, 1.046, 14.498], [7.108, 8.424, 6.679], [4.655, 7.173, 12.054], [5.492, 5.781, 6.312], [1.964, 9.177, 6.549], [6.306, 8.654, 10.532], [0.599, 8.72, 11.612], [1.657, 3.068, 8.315], [7.347, 8.009, 8.238], [4.975, 6.289, 13.358], [7.071, 6.144, 10.29], [6.373, 9.893, 6.519], [9.653, 5.146, 17.345], [1.802, 4.694, 12.251], [0.737, 10.284, 11.18], [0.985, 2.749, 5.3], [1.237, 5.369, 5.427], [7.694, 2.565, 10.505], [6.233, 7.219, 6.046], [6.572, 4.59, 5.986], [0.334, 4.105, 5.998], [3.794, 6.421, 14.462], [2.268, 2.482, 17.615], [2.403, 9.257, 21.458], [0.64, 4.323, 23.273], [4.152, 8.143, 21.745], [5.898, 6.737, 21.259], [7.734, 2.646, 19.591], [4.041, 7.866, 19.607], [7.656, 1.516, 23.21], [7.708, 3.798, 17.463], [4.148, 4.327, 23.272], [0.646, 1.514, 23.216], [4.146, 2.892, 21.747], [7.314, 2.368, 16.041], [0.652, 8.14, 21.752], [9.332, 6.388, 19.215], [7.644, 4.326, 23.269], [9.494, 2.672, 17.689], [7.559, 5.393, 18.928], [0.812, 7.914, 19.631], [9.612, 10.344, 17.552], [9.394, 5.476, 22.846], [7.457, 10.746, 18.988], [5.923, 6.666, 19.17], [2.39, 1.48, 21.262], [9.314, 1.229, 19.107], [10.01, 6.306, 11.735], [0.653, 3.854, 18.1], [2.394, 5.475, 22.847], [2.392, 1.192, 19.228], [5.896, 4.008, 21.452], [9.024, 9.508, 14.515], [4.144, 6.767, 23.213], [0.642, 2.89, 21.744], [4.158, 9.575, 23.273], [5.868, 1.493, 19.134], [8.18, 7.679, 15.65], [5.897, 5.477, 22.841], [7.652, 9.576, 23.271], [5.902, 9.26, 21.45], [0.686, 9.235, 18.048], [0.592, 5.348, 19.479], [9.395, 6.736, 21.266], [2.414, 6.535, 19.108], [2.249, 5.056, 17.626], [9.405, 10.728, 22.842], [9.405, 9.258, 21.458], [6.443, 6.672, 13.939], [2.267, 10.442, 17.565], [4.224, 10.712, 19.274], [0.657, 9.573, 23.279], [7.734, 7.826, 19.634], [3.918, 3.809, 17.788], [10.105, 6.573, 15.911], [7.647, 2.892, 21.74], [5.905, 10.725, 22.842], [5.832, 7.912, 17.642], [0.63, 10.608, 19.523], [5.899, 1.483, 21.259], [7.643, 6.768, 23.218], [7.652, 8.143, 21.746], [4.148, 1.516, 23.215], [2.393, 4.004, 21.461], [9.4, 1.483, 21.255], [2.388, 6.732, 21.263], [3.965, 2.702, 19.589], [5.862, 3.231, 18.03], [9.719, 7.671, 17.717], [0.09, 2.668, 12.924], [0.646, 6.765, 23.223], [2.403, 10.726, 22.847], [4.339, 5.487, 18.872], [9.394, 4.01, 21.453], [10.146, 4.793, 13.033], [0.677, 2.624, 19.662], [2.07, 1.993, 14.47], [7.78, 9.001, 17.636], [8.853, 8.168, 10.307], [4.124, 9.181, 17.756], [4.02, 3.297, 15.872], [2.418, 7.875, 15.211], [8.907, 5.636, 14.601], [2.976, 4.256, 14.165], [6.948, 5.294, 16.26], [2.286, 7.763, 17.416], [5.084, 9.607, 12.662], [1.106, 5.715, 14.925], [10.251, 10.988, 14.168], [7.497, 0.376, 13.122], [3.334, 1.116, 15.877], [5.402, 0.713, 17.045], [6.701, 4.48, 11.438], [8.731, 1.848, 12.156]]}, "run_times": ["melt and quench of 2 cells with the learned potential PET-MAD, 64 runs (164 atoms): 4,223 to 5,994 s each on 4 vCPUs (AMD EPYC).", "r²SCAN relaxation in VASP, 128 runs (164 atoms): 2,207 to 19,687 s each on 16 vCPUs (AMD EPYC, Intel Xeon).", "HSE06 single point in VASP, 4 runs (164 atoms): 1,446 to 2,193 s each on 16 vCPUs (AMD EPYC)."]}